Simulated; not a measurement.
{"formula": "CaTiO3", "space_group": "Pm-3m", "property": "electric field gradients and quadrupole couplings", "method": {"name": "r²SCAN", "program": "dft", "known_error": "In our tests on 74 crystals, 83 quadrupole couplings of various elements lay typically 10% from the measured ones, and within 25% four times in five, though small ones can be far off."}, "notes": ["The gradients are for atoms at rest. Vzz is the tensor's principal value of largest size. A coupling is the size of eQVzz/h, for the isotope's tabulated quadrupole moment Q (Stone, IAEA, INDC(NDS)-0833, 2021).", "The remaining notes are on the crystal's structure and ground state.", "The gap in r²SCAN is typically 20 to 30% too narrow, by our tests."], "structure": {"cell": {"a": 3.852}, "sites": [["Ca", "1a", 0, 0, 0], ["Ti", "1b", 0.5, 0.5, 0.5], ["O", "3c", 0, 0.5, 0.5]], "relaxed_in": "r²SCAN", "starting_structure": "a calculated one from the Materials Project"}, "values": {"sites": {"Ca": {"Vzz_1e21_V_per_m2": 0.0}, "Ti": {"Vzz_1e21_V_per_m2": 0.0}, "O": {"Vzz_1e21_V_per_m2": 0.45, "asymmetry": 0.0, "Vzz_axis": "along ⟨100⟩ (towards a neighbouring Ti)", "isotope": "17O", "quadrupole_coupling_size_MHz": 0.281, "highest_NQR_line_MHz": 0.084}}}, "ground_state": {"method": "r²SCAN", "program": "dft", "energy_above_hull_meV_per_atom": 66, "magnetic_order": "none"}, "notes_on_the_results": {"notes": ["By Löwdin's projections, O's p orbital along the axis of Vzz holds 1.63 electrons, and the two across it 1.69 each on average. These counts move charge from anions to cations, so they compare only between sites with like neighbours, and to about 0.03 electron. So small an imbalance says little about the gradient.", "The remaining notes are on the crystal's structure and ground state.", "The crystal lies 66 meV per atom above another structure of this formula, a measured one (COD 1567488) in space group Pnma."]}, "run_times": {"this_property": ["r²SCAN single point with electric field gradients (5 atoms, 686 k-points): 4 s on 4 vCPUs (AMD EPYC).", "r²SCAN single point (5 atoms, 686 k-points): 4 s on 4 vCPUs (AMD EPYC).", "Together these used 32 vCPU-seconds."]}}